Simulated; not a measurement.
{"formula": "Cd4Al6O12Te", "space_group": "I-43m", "property": "dielectric response", "method": {"name": "r²SCAN perturbation theory, at 0 K", "program": "dft", "known_error": "In our tests against measurements, in r²SCAN, electronic permittivities of main-group and closed-shell compounds were typically 4% too high (65 crystals), and static ones under 20 were 4% off (85, mostly measured at room temperature)."}, "notes": ["The indices and the reflectance, at normal incidence, hold well below the gap and above the vibrations, and the polarisability is by Clausius and Mossotti's relation.", "Tensors have x along a and y in the plane of a and b, and a Born tensor is that of the atom at its site's listed position, with a row for each direction of the field.", "The listed frequencies are harmonic, at Γ and transverse, with each degenerate set given once. Stability away from Γ wasn't calculated.", "The static permittivity is for a cell that keeps its shape, so it leaves out any part from a piezoelectric strain.", "The values leave out spin–orbit coupling.", "The remaining notes are on the crystal's structure and ground state.", "The gap in r²SCAN is typically 20 to 30% too narrow, by our tests.", "With spin–orbit coupling a gap in r²SCAN is usually too narrow, so it needn't be nearer the real one than the gap without."], "structure": {"cell": {"a": 8.977}, "sites": [["Cd", "8c", 0.1799, 0.1799, 0.1799], ["Al", "12d", 0.25, 0.5, 0], ["O", "24g", 0.1436, 0.1436, 0.4207], ["Te", "2a", 0, 0, 0]], "relaxed_in": "r²SCAN", "starting_structure": "a calculated one from the Materials Project"}, "values": {"static_permittivity": 7.05, "electronic_permittivity": 3.29, "ionic_permittivity": 3.76, "refractive_index": 1.81, "principal_refractive_indices": [1.814, 1.814, 1.814], "birefringence": 0.0, "reflectance_below_the_gap": 0.084, "electronic_polarisability_Å3_per_formula_unit": 37.4, "static_permittivity_tensor": [[7.05, 0, 0], [0, 7.05, 0], [0, 0, 7.05]], "electronic_permittivity_tensor": [[3.29, 0, 0], [0, 3.29, 0], [0, 0, 3.29]], "born_charges_e": [{"site": "Cd", "mean": 2.22, "tensor": [[2.22, 0.16, 0.16], [0.16, 2.22, 0.16], [0.16, 0.16, 2.22]]}, {"site": "Al", "mean": 2.61, "tensor": [[2.54, 0, 0], [0, 2.64, -0.37], [0, 0.37, 2.64]]}, {"site": "O", "mean": -1.95, "tensor": [[-1.79, 0.46, -0.1], [0.46, -1.79, -0.1], [0.11, 0.11, -2.26]]}, {"site": "Te", "mean": -1.15}], "infrared_active_frequencies_cm-1": [71, 115, 149, 198, 299, 414, 426, 658, 695, 824], "permittivity_that_each_adds": [0.0, 1.61, 0.14, 0.41, 0.11, 0.59, 0.01, 0.29, 0.19, 0.4], "other_optical_frequencies_cm-1": [81, 116, 123, 169, 175, 250, 262, 267, 376, 470, 547, 557, 577, 800, 838, 855, 874], "highest_polar_longitudinal_frequency_cm-1": 889}, "ground_state": {"method": "r²SCAN", "program": "dft", "energy_above_hull_meV_per_atom": 0, "magnetic_order": "none"}, "notes_on_the_results": {"notes": ["Of the 3.76 that the ions add to the mean permittivity, 1.61 comes from the vibration at 115 cm⁻¹ (kinetic energy 58% O, 23% Cd and 19% Al), 0.59 from that at 414 cm⁻¹ (55% O and 44% Al) and 0.41 from that at 198 cm⁻¹ (73% O and 17% Cd). The polar vibrations' mean frequency, weighted by what each adds and taken over inverse squares, is 161 cm⁻¹.", "The lowest optical vibration's kinetic energy is 63% Cd and 29% Te, and the highest one's 79% O and 21% Al."]}, "run_times": {"this_property": ["r²SCAN DFPT Γ-point phonons, permittivity and Born charges with their ground state (23 atoms, 3×3×3 k-mesh, further k-points of its own for the field's response): 52 s on 16 vCPUs (AMD EPYC)."]}}